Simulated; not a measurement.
{"formula": "CaMg2Ga2", "space_group": "C2/m", "property": "electric field gradients and quadrupole couplings", "method": {"name": "r²SCAN", "program": "dft", "known_error": "In our tests on 74 crystals, 83 quadrupole couplings of various elements lay typically 10% from the measured ones, and within 25% four times in five, though small ones can be far off."}, "notes": ["The gradients are for atoms at rest. Vzz is the tensor's principal value of largest size. A coupling is the size of eQVzz/h, for the isotope's tabulated quadrupole moment Q (Stone, IAEA, INDC(NDS)-0833, 2021)."], "caution": "Some of these results are doubtful; see the notes after them.", "structure": {"cell": {"a": 11.162, "b": 4.145, "c": 5.203, "beta": 103.45}, "sites": [["Ca", "2a", 0, 0, 0], ["Mg", "4i", 0.3568, 0, 0.4302], ["Ga", "4i", 0.2758, 0, 0.8839]], "relaxed_in": "r²SCAN", "starting_structure": "a calculated one from the Alexandria database"}, "values": {"sites": {"Ca": {"Vzz_1e21_V_per_m2": 2.58, "asymmetry": 0.34, "isotope": "43Ca", "quadrupole_coupling_size_MHz": 2.55, "highest_NQR_line_MHz": 0.54}, "Mg": {"Vzz_1e21_V_per_m2": -1.18, "asymmetry": 0.18, "isotope": "25Mg", "quadrupole_coupling_size_MHz": 5.68, "highest_NQR_line_MHz": 1.69}, "Ga": {"Vzz_1e21_V_per_m2": 3.31, "asymmetry": 0.7, "Vzz_axis": "at 88° to its shortest bond (to Ga)", "isotope": "69Ga", "quadrupole_coupling_size_MHz": 13.7, "highest_NQR_line_MHz": 7.39}}}, "ground_state": {"method": "r²SCAN", "program": "dft", "energy_above_hull_meV_per_atom": 51, "magnetic_order": "none"}, "notes_on_the_results": {"notes": ["By Löwdin's projections, Ga's p orbital along the axis of Vzz holds 1.10 electrons, and the two across it 0.97 each on average. These counts move charge from anions to cations, so they compare only between sites with like neighbours, and to about 0.03 electron. In our tests an imbalance of under 0.2 electron followed the gradient poorly.", "At Ca and Mg, a coarser mesh of k-points may change the gradient by up to a quarter, or by 0.04 × 10²¹ V/m² where it is small.", "The remaining notes are on the crystal's structure and ground state.", "The crystal lies 51 meV per atom above another structure of this formula, one from Alexandria in space group I4/mmm."]}, "run_times": {"this_property": ["r²SCAN single point with electric field gradients, 2 runs (5 atoms): 11 s (1,728 k-points) and 27 s (3,888 k-points) on 16 vCPUs.", "r²SCAN single point (5 atoms, 768 k-points): 44 s on 4 vCPUs (Intel Xeon).", "Together these used 13 vCPU-minutes."]}}